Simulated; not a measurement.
{"formula": "CaLaON", "space_group": "Pbcm", "property": "spin–orbit splittings at the band edges", "method": {"name": "r²SCAN with spin–orbit coupling", "program": "dft", "known_error": "In our tests on 11 semiconductors with no atom heavier than tellurium, r²SCAN's split-off energies were typically 5% under the measured ones (in Carrier and Wei, arXiv:cond-mat/0403409), while its gaps are usually too narrow, and its spin splittings have had only one test against measurement (Sakano et al., arXiv:1205.3005)."}, "notes": ["The bands, and so the gap, were made self-consistent with spin–orbit coupling, with no atom moved.", "The crystal has an inversion, which with time reversal keeps every level twofold, so no band's spins are split.", "Coordinates of k are in the reciprocal axes of the conventional cell.", "The remaining notes are on the crystal's structure and ground state.", "The crystal's relaxation began in space group Pca2_1 with 16 atoms in the primitive cell, and ended within 0.03 Å of the higher symmetry of space group Pbcm.", "The gap in r²SCAN is typically 20 to 30% too narrow, by our tests."], "values": {"r²SCAN_gap_without_the_coupling_eV": 1.26, "r²SCAN_gap_with_the_coupling_eV": 1.25, "valence_top_at": "zone-boundary point k = (0.5, 0, 0)", "conduction_bottom_at": "zone-boundary point k = (0.5, 0, 0)", "valence_spin_splitting_meV": 0, "valence_spin_splitting_coefficient_α_eV_Å": 0, "conduction_spin_splitting_meV": 0, "conduction_spin_splitting_coefficient_α_eV_Å": 0}, "structure": {"cell": {"a": 8.786, "b": 6.727, "c": 5.109}, "sites": [["Ca", "4d", 0.1149, 0.0765, 0.25], ["La", "4d", 0.3641, 0.5592, 0.25], ["O", "4d", 0.111, 0.4135, 0.25], ["N", "4d", 0.3663, 0.9185, 0.25]], "relaxed_in": "r²SCAN", "starting_structure": "a calculated one from the Open Quantum Materials Database"}, "ground_state": {"method": "r²SCAN", "program": "dft", "energy_above_hull_meV_per_atom": 106, "magnetic_order": "none"}, "notes_on_the_results": {"notes": ["Without the coupling, the valence edge at the zone-boundary point k = (0.5, 0, 0) has three levels within 263 meV. With it, the second pair of levels there lies 74 meV lower than the first, and the third 273 meV lower. The closest fit to one threefold level has a split-off energy of 49 meV. That doesn't count as a value, since the fit misses one of the levels by 7.7 meV.", "Without the coupling, the conduction edge isn't a threefold level that lies clear of the other bands, so it gets no split-off energy."]}, "run_times": {"this_property": ["r²SCAN+SOC single point with band energies (16 atoms, 36 k-points, with a search for the band edges over many further k-points): 14 s on 16 vCPUs (Intel Xeon)."]}}